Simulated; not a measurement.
{"formula": "UH2I2", "space_group": "P-3m1", "property": "band gap", "method": {"name": "HSE06, without phonons or spin–orbit coupling", "program": "dft", "known_error": "We have no test on such magnets, and in our tests on four magnetic dioxides of actinides HSE06 missed the measured gap by 0.3 eV on average."}, "notes": ["Whether the gap is direct is judged in the zone of the magnetic cell, which is twice as large as the crystal's primitive cell and folds its bands.", "Spin–orbit coupling, which is left out, splits a partly filled f shell, and may change this gap markedly.", "The remaining notes are on the crystal's structure and ground state.", "A partly filled 5f shell has several states in r²SCAN, and a calculation can end in one that is up to 0.1 eV per atom above the lowest, with another gap and another ranking of the magnetic orders. An order of the 5f electrons can distort a crystal far more here than it really does: in our tests it strained a cubic one by 3.5%.", "The ground state's moments on uranium are the spins alone, without the orbital moments that spin–orbit coupling brings. The real moments on uranium, and their order, may be quite different, or they may vanish.", "r²SCAN puts the filled 5f levels of uranium too high and the empty ones too low, so the real gap may be much wider than r²SCAN's, as it was by 1.5 to 2 eV in our tests of three dioxides.", "r²SCAN+rVV10 can choose the wrong magnetic order, or give one to a crystal that really has none."], "caution": "Some of these results are doubtful; see the notes after them.", "structure": {"cell": {"a": 3.842, "c": 8.241}, "sites": [["U", "1a", 0, 0, 0], ["H", "2d", "1/3", "2/3", 0.0466], ["I", "2d", "1/3", "2/3", 0.7142]], "relaxed_in": "r²SCAN+rVV10", "starting_structure": "a calculated one from the Alexandria database"}, "values": {"band_gap_eV": 2.52, "gap_type": "indirect", "least_direct_gap_eV": 2.61, "band_gap_with_spin_orbit_eV": null}, "ground_state": {"method": "r²SCAN+rVV10", "program": "dft", "energy_above_hull_meV_per_atom": 22, "band_gap_eV": 0.84, "band_gap_with_spin_orbit_eV": 0.63, "magnetic_order": "antiferromagnetic"}, "notes_on_the_results": {"notes": ["HSE06's state is the lower of two that were found with the d or f orbitals filled differently, by 7 meV per atom.", "HSE06 with spin–orbit coupling isn't set up here for magnets. The change that the coupling makes in r²SCAN+rVV10 would leave a gap of 2.31 eV, but what it does to this partly filled shell there needn't hold in HSE06.", "The remaining notes are on the crystal's structure and ground state.", "The crystal's relaxation began in space group R-3m with 5 atoms in the primitive cell, and didn't keep that symmetry."]}, "run_times": {"this_property": ["HSE06 single point with band energies, 2 runs (10 atoms, 36 k-points, bands at 8 k-points, spin-polarised): 3.9 to 4.9 min each on 16 vCPUs.", "PBEsol+U single point, 2 runs (10 atoms, 18 k-points, spin-polarised): 6 to 34 s each on 4 vCPUs (AMD EPYC).", "PBEsol+U search for the lowest filling of the orbitals (10 atoms, 18 k-points, spin-polarised, light settings): 53 s on 4 vCPUs (Intel Xeon 6975P-C).", "Together these used 2.4 vCPU-hours."]}}